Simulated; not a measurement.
{"title": "The residual resistivity of TiSi (FeB type) with vacancies on sites of Ti, 3.1 for each 100 of all its sites, which is 6% of its Ti sites", "composition, at.%": {"Ti": 48.4, "Si": 51.6}, "the perfect crystal": "TiSi (FeB type), Pnma (62)", "series": ["The residual resistivity of TiSi (FeB type) with vacancies on sites of Ti", "The residual resistivity of TiSi (FeB type) with defects, about 3 for each 100 of all the crystal's sites", "The residual resistivity of silicides with vacancies on sites of the other element, about 3 for each 100 of all the crystal's sites"], "method": "The Kubo–Greenwood formula, summed by our own script on the levels and velocities of plane-wave PAW DFT in VASP 6.6.1, in r²SCAN, PBEsol and LDA, all on structures that PBEsol relaxed at 400 eV on 2×2×2 k-points. Each method has one self-consistent run on each cell, on 8 other inequivalent k-points, at 400 eV, with a Gaussian smearing of 0.1 eV and the PBE PAW datasets Si and Ti_pv. The runs have no spin, and no moments were tried. A periodic cell conducts perfectly by itself, so each one's conductivity, as a mean over directions, was summed with an added scattering rate η of 0.1 to 0.5 eV (a Lorentzian's half width), and fitted to 1/(ρ + aη) + cη. The result is the cells' mean ρ, and the extrapolation is our own. The atoms are at rest, so it leaves out phonons, as well as grain boundaries, surfaces, spin–orbit coupling and localisation beyond the cell.", "structures found by": "Three supercells of different shapes each had 96 Ti and 96 Si sites. In each, 6 random Ti atoms were taken out. Each cell was shaken and relaxed on the learned potential PET-MAD, and PBEsol then relaxed its atoms and its cell. The disorder is frozen in, and wasn't annealed. We didn't calculate whether the crystal would hold so much, or would hold it in this form, so a real film may instead have other defects, clusters or a second phase.", "our tests": "We compared about 680 of our results with about 3 defects for each 100 sites, in PBEsol, with the dilute limit by another method and program, which they needn't match exactly. In hosts with ample carriers, about 530 defects with no spin gave a median of 0.99 times that limit, with four fifths between 0.78 and 1.22 times, and all between 0.3 and 2.5. Another 70 weak scatterers, whose limit is under 5 µΩ·cm, gave 0.8 to 2.3 times, and 34 that were run with spin 0.2 to 1.9. In semimetals and other hosts with few carriers, 46 gave 0.1 to 3.3 times. That leaves out the cases that we call unresolved and ten whose guests lay in another place, and no larger amount was compared. The functionals share these errors, so their spread is no bound on them.", "lab check": "This method narrowly passed its lab check on crystals. r²SCAN (or PBEsol, for three with moments) was off by a factor of 1.32 on average, where our limit for passing is 1.35, against the measured residual resistivities of 21 crystals with 2 to 26% of vacancies or solutes. It gave 0.6 to 1.3 times the measured value, but 3.5 times for one nitride whose perfect crystal is unstable. It put in the right order all ten pairs that differ only in amount, and whose measured values differ by over 20%. None had interstitials or exchanged atoms, and none was of NiAl, TiN, Ru, Mo, Rh or Ir.", "doubts": ["The perfect crystal should give zero, but gives 36 µΩ·cm in r²SCAN, 36 µΩ·cm in PBEsol and 36 µΩ·cm in LDA, as the fit can take low transitions between a crystal's own bands for scattering. This value may be too high by about as much.", "Some of these results are doubtful; see the notes after them."], "results": {"r²SCAN": {"the residual resistivity, in µΩ·cm": 149, "the same from each cell alone, µΩ·cm": [149, 152, 146], "the same from η of 0.2 to 0.6 eV, µΩ·cm": 157, "the same for the perfect crystal, which should give zero, µΩ·cm": 35.7, "states at the Fermi level, per eV and atom": 0.45, "the perfect crystal's states there": 0.24}, "PBEsol": {"the residual resistivity, in µΩ·cm": 148, "the same from each cell alone, µΩ·cm": [149, 151, 144], "the same from η of 0.2 to 0.6 eV, µΩ·cm": 157, "the same for the perfect crystal, which should give zero, µΩ·cm": 35.9, "states at the Fermi level, per eV and atom": 0.48, "the perfect crystal's states there": 0.27}, "LDA": {"the residual resistivity, in µΩ·cm": 149, "the same from each cell alone, µΩ·cm": [150, 152, 145], "the same from η of 0.2 to 0.6 eV, µΩ·cm": 157, "the same for the perfect crystal, which should give zero, µΩ·cm": 36.3, "states at the Fermi level, per eV and atom": 0.48, "the perfect crystal's states there": 0.28}}, "the methods' range, as % of their mean": 1, "the resistivity over the number of defects for each 100 of all the sites, µΩ·cm": {"r²SCAN": 48, "PBEsol": 47, "LDA": 48}, "each element's rough share of the states at the Fermi level within the atoms' spheres, in r²SCAN, %": {"Ti": 93, "Si": 7}, "the relaxed cells, in PBEsol": {"density, g/cm³": 4.2, "the perfect crystal's density, g/cm³": 4.34, "swelling over the perfect crystal with as many sites, % by volume (unsure by 0.5 points or more)": -0.6, "the largest principal strain of any cell against the perfect crystal, at equal volumes, % (unsure by up to 2 points)": 0.5, "rms move of the atoms from their sites, Å": 0.06, "shortest and typical distance from an atom of the first element to the nearest of the second, Å": {"Ti–Ti": [3.09, 3.16], "Ti–Si": [2.5, 2.54], "Si–Si": [2.34, 2.38]}}, "the first cell": {"vectors, Å": [[-12.957, -0.001, -0.005], [-0.001, -14.362, 0.002], [0.005, -0.002, 14.896]], "atoms, Å": [["Si", -2.98, -9.85, 4.27], ["Si", -3.51, -8.08, 0.74], ["Si", -0.17, -8.02, 1.7], ["Si", -6.21, -9.89, 3.19], ["Si", -2.95, -9.88, 9.2], ["Si", -3.41, -8.01, 5.77], ["Si", -0.42, -8.01, 6.74], ["Si", -6.2, -9.89, 8.17], ["Si", -2.95, -9.89, 14.21], ["Si", -3.51, -8.05, 10.64], ["Si", -0.26, -8.05, 11.72], ["Si", -6.2, -9.87, 13.15], ["Si", -2.94, -6.28, 4.24], ["Si", -3.5, -4.47, 0.71], ["Si", -0.17, -4.55, 1.69], ["Si", -6.19, -6.28, 3.21], ["Si", -2.9, -6.28, 9.1], ["Si", -3.41, -4.55, 5.77], ["Si", -0.42, -4.56, 6.74], ["Si", -6.2, -6.28, 8.17], ["Si", -2.95, -6.28, 14.18], ["Si", -3.49, -4.49, 10.62], ["Si", -0.26, -4.52, 11.71], ["Si", -6.18, -6.29, 13.14], ["Si", -2.98, -2.7, 4.28], ["Si", -3.64, -0.85, 0.73], ["Si", -0.29, -0.87, 1.77], ["Si", -6.23, -2.67, 3.18], ["Si", -3.06, -2.57, 9.16], ["Si", -3.57, -0.89, 5.79], ["Si", -0.16, -0.83, 6.65], ["Si", -6.08, -2.61, 8.15], ["Si", -3.08, -2.59, 14.12], ["Si", -3.58, -0.91, 10.81], ["Si", -0.27, -0.9, 11.69], ["Si", -6.07, -2.63, 13.14], ["Si", -2.97, -13.49, 4.24], ["Si", -3.63, -11.75, 0.69], ["Si", -0.29, -11.7, 1.77], ["Si", -6.16, -13.47, 3.19], ["Si", -3.06, -13.6, 9.15], ["Si", -3.53, -11.68, 5.7], ["Si", -0.15, -11.75, 6.64], ["Si", -6.08, -13.54, 8.15], ["Si", -3.11, -13.53, 14.09], ["Si", -3.48, -11.7, 10.62], ["Si", -0.28, -11.66, 11.68], ["Si", -6.01, -13.54, 13.23], ["Si", -9.43, -9.9, 4.27], ["Si", -10.12, -8.02, 0.72], ["Si", -6.77, -8.08, 1.76], ["Si", -12.7, -9.87, 3.19], ["Si", -9.42, -9.88, 9.2], ["Si", -9.99, -8.08, 5.7], ["Si", -6.76, -8.09, 6.72], ["Si", -12.7, -9.88, 8.12], ["Si", -9.42, -9.86, 14.2], ["Si", -9.99, -8.08, 10.65], ["Si", -6.75, -8.08, 11.69], ["Si", -12.67, -9.88, 13.15], ["Si", -9.43, -6.28, 4.24], ["Si", -10.12, -4.54, 0.72], ["Si", -6.78, -4.49, 1.76], ["Si", -12.63, -6.28, 3.22], ["Si", -9.42, -6.28, 9.2], ["Si", -9.99, -4.49, 5.7], ["Si", -6.76, -4.46, 6.75], ["Si", -12.72, -6.28, 8.2], ["Si", -9.46, -6.28, 14.16], ["Si", -9.98, -4.48, 10.65], ["Si", -6.76, -4.47, 11.72], ["Si", -12.62, -6.28, 13.26], ["Si", -9.44, -2.67, 4.27], ["Si", -9.99, -0.89, 0.71], ["Si", -6.66, -0.83, 1.67], ["Si", -12.69, -2.7, 3.18], ["Si", -9.42, -2.7, 9.2], ["Si", -10.15, -0.84, 5.67], ["Si", -6.74, -0.9, 6.68], ["Si", -12.69, -2.7, 8.11], ["Si", -9.43, -2.72, 14.2], ["Si", -10.0, -0.9, 10.65], ["Si", -6.71, -0.87, 11.68], ["Si", -12.67, -2.69, 13.14], ["Si", -9.48, -13.46, 4.23], ["Si", -9.99, -11.68, 0.72], ["Si", -6.66, -11.73, 1.69], ["Si", -12.64, -13.47, 3.31], ["Si", -9.43, -13.47, 9.19], ["Si", -10.14, -11.73, 5.68], ["Si", -6.76, -11.69, 6.74], ["Si", -12.63, -13.47, 8.17], ["Si", -9.43, -13.47, 14.16], ["Si", -9.99, -11.67, 10.66], ["Si", -6.75, -11.71, 11.73], ["Si", -12.66, -13.46, 13.14], ["Ti", -2.08, -9.89, 1.86], ["Ti", -4.39, -8.07, 3.13], ["Ti", -1.14, -8.08, 4.3], ["Ti", -5.33, -9.85, 0.64], ["Ti", -2.07, -9.92, 6.81], ["Ti", -4.41, -8.09, 8.11], ["Ti", -1.13, -8.1, 9.33], ["Ti", -5.33, -9.87, 5.59], ["Ti", -2.09, -9.86, 11.78], ["Ti", -4.37, -8.09, 13.06], ["Ti", -1.16, -8.08, 14.25], ["Ti", -5.32, -9.89, 10.57], ["Ti", -2.09, -6.28, 1.85], ["Ti", -4.39, -4.48, 3.12], ["Ti", -1.14, -4.48, 4.3], ["Ti", -5.33, -6.28, 0.64], ["Ti", -4.41, -4.48, 8.11], ["Ti", -1.15, -4.43, 9.33], ["Ti", -5.34, -6.28, 5.6], ["Ti", -2.09, -6.29, 11.78], ["Ti", -4.37, -4.5, 13.04], ["Ti", -1.19, -4.46, 14.24], ["Ti", -5.33, -6.27, 10.57], ["Ti", -2.08, -2.68, 1.85], ["Ti", -4.37, -0.92, 3.14], ["Ti", -1.18, -0.91, 4.32], ["Ti", -5.34, -2.74, 0.67], ["Ti", -2.05, -2.65, 6.8], ["Ti", -1.12, -0.9, 9.3], ["Ti", -5.34, -2.72, 5.56], ["Ti", -2.05, -2.72, 11.76], ["Ti", -1.14, -0.88, 14.27], ["Ti", -5.35, -2.73, 10.57], ["Ti", -2.11, -13.48, 1.83], ["Ti", -4.37, -11.66, 3.14], ["Ti", -1.19, -11.67, 4.32], ["Ti", -2.06, -13.46, 6.8], ["Ti", -4.38, -11.68, 8.09], ["Ti", -1.16, -11.71, 9.28], ["Ti", -5.35, -13.45, 5.58], ["Ti", -2.05, -13.47, 11.76], ["Ti", -4.36, -11.62, 13.0], ["Ti", -1.16, -11.7, 14.26], ["Ti", -5.34, -13.43, 10.57], ["Ti", -8.57, -9.88, 1.85], ["Ti", -10.85, -8.11, 3.15], ["Ti", -7.62, -8.08, 4.33], ["Ti", -11.81, -9.91, 0.64], ["Ti", -8.58, -9.89, 6.8], ["Ti", -10.87, -8.08, 8.09], ["Ti", -7.61, -8.08, 9.29], ["Ti", -11.82, -9.82, 5.6], ["Ti", -8.57, -9.88, 11.79], ["Ti", -10.84, -8.1, 13.03], ["Ti", -7.62, -8.07, 14.26], ["Ti", -11.82, -9.87, 10.55], ["Ti", -8.57, -6.29, 1.84], ["Ti", -10.85, -4.46, 3.15], ["Ti", -7.62, -4.49, 4.34], ["Ti", -8.57, -6.28, 6.81], ["Ti", -10.86, -4.49, 8.08], ["Ti", -7.6, -4.46, 9.29], ["Ti", -11.8, -6.29, 5.63], ["Ti", -8.56, -6.29, 11.78], ["Ti", -10.84, -4.47, 13.03], ["Ti", -7.61, -4.49, 14.25], ["Ti", -11.8, -6.28, 10.57], ["Ti", -8.58, -2.69, 1.85], ["Ti", -10.86, -0.92, 3.09], ["Ti", -7.64, -0.87, 4.31], ["Ti", -11.81, -2.66, 0.63], ["Ti", -8.58, -2.66, 6.8], ["Ti", -10.85, -0.92, 8.11], ["Ti", -7.63, -0.89, 9.28], ["Ti", -11.83, -2.75, 5.59], ["Ti", -8.56, -2.67, 11.79], ["Ti", -10.85, -0.91, 13.05], ["Ti", -7.65, -0.91, 14.22], ["Ti", -11.83, -2.7, 10.55], ["Ti", -8.57, -13.47, 1.85], ["Ti", -10.86, -11.65, 3.09], ["Ti", -7.61, -11.7, 4.33], ["Ti", -11.82, -13.47, 0.64], ["Ti", -8.58, -13.48, 6.8], ["Ti", -10.85, -11.66, 8.11], ["Ti", -7.6, -11.7, 9.29], ["Ti", -8.57, -13.48, 11.77], ["Ti", -10.85, -11.66, 13.05], ["Ti", -7.62, -11.7, 14.24], ["Ti", -11.81, -13.47, 10.57]]}, "notes_on_the_results": {"doubts": ["The perfect crystal has few or slow carriers, which so few k-points sample poorly, so with few or weak defects the value may be off severalfold."]}, "run_times": ["relaxations with the learned potential PET-MAD, and not DFT, 4 runs (186 to 192 atoms): 19 to 41 s each on 4 vCPUs (AMD EPYC, Intel Xeon).", "PBEsol relaxation, in VASP, 4 runs (186 to 192 atoms): 1,199 to 2,243 s each on 32 vCPUs (AMD EPYC, Intel Xeon).", "r²SCAN single point with optical matrix elements, in VASP, 6 runs (186 to 192 atoms): 2,232 to 2,948 s each on 32 vCPUs (AMD EPYC).", "PBEsol single point with optical matrix elements, in VASP, 6 runs (186 to 192 atoms): 1,090 to 2,349 s each on 32 vCPUs (AMD EPYC, Intel Xeon).", "LDA single point with optical matrix elements, in VASP, 6 runs (186 to 192 atoms): 1,423 to 2,260 s each on 32 vCPUs (AMD EPYC, Intel Xeon)."]}